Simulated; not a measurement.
{"formula": "TiPdBi", "space_group": "I4/mmm", "property": "optical response and colour of a metal", "method": {"name": "r²SCAN", "program": "dft", "known_error": "In our tests on 21 metals, its reflectance near 633 nm missed the measured one by 4 percentage points in the median, but by 19 to 28 in copper, TiN and AuAl₂, and in an earlier test by 38 in VN."}, "notes": ["The spectrum is that of independent particles, without local fields or spin–orbit coupling. The free electrons' damping isn't calculated, but taken as 0.1 eV. The transitions between bands are smeared by 0.1 eV, and their lifetimes, which would smooth peaks and dips, are left out.", "A reflectance is a flat surface's at normal incidence, and the colour is that of its mirror reflection in daylight. They and ε are means over polarisations. The film is free-standing and has that mean ε, and the sunlight is AM1.5G. The sphere is far smaller than the wavelength, and a value for a range is a mean over photon energy. The dip is the lowest clear local minimum from 390 to 750 nm, and its place is only rough.", "These are the figures of the magnetic order that is given, and can change much with that order. The plasma energy and colour can be far off if the moments are false.", "The lowest plasmon is taken as the first energy at which ε₁ rises through zero with an ε₂ under 2, or under 5 if that zero is sharp. The strongest peak of energy loss can lie far higher. Over 8 eV ε₁ often grazes zero, so the plasmon can be many eV wide, and another zero could have counted. Its energy hasn't been tested against measurement.", "The remaining notes are on the crystal's structure and ground state.", "r²SCAN can give a metal moments that are too large, or that the real one lacks, and can choose the wrong order."], "values": {"unscreened_plasma_energy_of_free_electrons_eV": 5.34, "least_unscreened_plasma_energy_over_polarisations_eV": 2.84, "polarisation_of_plasmon_and_onset": "across c", "lowest_plasmon_eV": 13.63, "interband_onset_eV": null, "reflectance_percent": {"450 nm": 47, "550 nm": 49, "633 nm": 49, "650 nm": 49}, "permittivity_at_633_nm": {"ε1": 0.18, "ε2": 15}, "dip_in_reflectance": {"wavelength_nm": 480, "reflectance_percent": 46}, "interband_ε2": {"0.5 eV": 60, "0.75 eV": 33, "1 eV": 28, "1.25 eV": 23, "1.5 eV": 15, "2 eV": 15, "3 eV": 14, "5 eV": 10}, "colour_CIELAB": {"L*": 75, "a*": 0, "b*": 2, "C*": 2}, "sunlight_absorbed_by_an_opaque_piece_percent": 40, "daylight_through_a_10_nm_film_percent": 29, "width_of_hyperbolic_range_eV": 0.0, "absorption_of_a_small_sphere_in_water_um2_per_um3": {"400 to 700 nm": 16, "700 to 1350 nm": 6.3}, "mean_interband_ε2_from_800_to_2500_nm": 29}, "structure": {"cell": {"a": 4.149, "c": 14.116}, "sites": [["Ti", "4c", 0, 0.5, 0], ["Pd", "4e", 0, 0, 0.1293], ["Bi", "4e", 0, 0, 0.3416]], "relaxed_in": "r²SCAN", "starting_structure": "a calculated one from the Alexandria database"}, "ground_state": {"method": "r²SCAN", "program": "dft", "energy_above_hull_meV_per_atom": 5, "magnetic_order": "ferromagnetic"}, "notes_on_the_results": {"notes": ["The free electrons' plasma energy is 5.34 eV (6.2 across c and 2.8 along c). The plasmon is given for light polarised across c, where the crystal conducts best. That polarisation's ε₁ first rises through zero at 2.51 eV, but with an ε₂ of 14 that is too damped to count as a plasmon. The lowest zero that is sharp, or has little loss, is the plasmon at 13.63 eV.", "For light polarised across c, the ε₂ of the transitions between bands is already over 1 at 0.3 eV, the lowest energy that is looked at, so no onset is given. A clear window, in which it stays under 1 just above the plasmon, is looked for only where the plasmon lies under 5 eV.", "At 633 nm, by axis, ε is −1.0 + 15i across c and 2.6 + 15i along c. Depending on the polarisation, it reflects 51% across c and 46% along c, a contrast of 4 points by the unrounded values.", "The absorption of a small sphere of it in water has no strong, clear peak between 0.5 and 5 eV, but rises to 53 μm² per μm³ by 5 eV. The sphere's plasmon needs ε₁ near −3.5 and a small ε₂.", "From 3.19 eV to 4.05 eV, ε₁ is negative for one polarisation and positive for another, and that is the widest of several such stretches. But to count as hyperbolic it has to be larger in size than ε₂ in both, and no such range is 0.05 eV wide. Within that stretch it comes nearest at 3.82 eV, where ε is −2.7 + 12i across c and 3.5 + 16i along c."]}, "run_times": {"this_property": ["r²SCAN single point with independent-particle optics (6 atoms, 1,152 k-points, 288-point k-mesh for the optics, 104 bands, k·p interpolation between the k-points, spin-polarised): 2.2 min on 4 vCPUs (AMD EPYC)."]}}